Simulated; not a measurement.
{"formula": "Bi2PdNpO8", "space_group": "C2/m", "property": "relaxed structure and formation energy", "method": {"name": "r²SCAN", "program": "dft", "known_error": "On compounds of Pa to Cm in our tests, with or without rVV10, it missed over 50 measured formation enthalpies by 0.07 to 0.08 eV per atom and 147 volumes by 2.2% on average."}, "notes": ["A learned potential took the relaxation's first steps, and DFT finished it. No distortion of lower symmetry was looked for, except any that an order of spins or orbitals brings, so the crystal may be unstable against one.", "The values with spin–orbit coupling rest on a further run, with no atom moved. All the others leave it out. With Pa to Cm we haven't tested the coupling's effect on the formation energy against measurement, and it can differ much between functionals and between programs.", "The hull is built from a list of measured and predicted phases of these elements, in the same method. Most of those were relaxed by a learned potential and then loosely by DFT, which in a few left the potential's cell as it was.", "In our tests the cohesive energies of 22 transition metals missed by 0.4 eV per atom on average, and a compound carries its elements' errors in proportion.", "In our tests the cohesive energies of Th to Cm missed by up to 1 eV per atom.", "Without spin–orbit coupling, which lowers free atoms of Tl, Pb, Bi and Po, the cohesive energy is too high.", "The states at the Fermi level are averaged over about 0.1 eV.", "A label such as O1 counts that element's sites, in the structure's order.", "Our list of phases has no other structure of this formula, so none was compared.", "Neptunium has no stable isotope, so this crystal is radioactive."], "structure": {"cell": {"a": 7.421, "b": 6.882, "c": 7.068, "beta": 98.26}, "sites": [["Bi", "4i", 0.4498, 0, 0.2346], ["Pd", "2a", 0, 0, 0], ["Np", "2c", 0, 0, 0.5], ["O", "4g", 0, 0.2889, 0], ["O", "4h", 0, 0.3026, 0.5], ["O", "4i", 0.1518, 0, 0.259], ["O", "4i", 0.211, 0, 0.6722]], "relaxed_in": "r²SCAN", "before_relaxation": {"source": "a calculated one from the Alexandria database", "space_group": "C2/m", "cell": {"a": 7.484, "b": 6.975, "c": 7.135, "beta": 98.09}, "sites": [["Bi", "4i", 0.4547, 0, 0.2359], ["Pd", "2a", 0, 0, 0], ["Np", "2c", 0, 0, 0.5], ["O", "4g", 0, 0.2881, 0], ["O", "4h", 0, 0.2988, 0.5], ["O", "4i", 0.1492, 0, 0.2609], ["O", "4i", 0.2158, 0, 0.6712]]}}, "values": {"formation_energy_eV_per_atom": -1.564, "energy_above_hull_meV_per_atom": 141, "cohesive_energy_eV_per_atom": 4.54, "band_gap_eV": 0.0, "states_at_fermi_level_per_eV_per_atom": 0.25, "unenhanced_sommerfeld_coefficient_mJ_per_K2_per_mol_of_atoms": 0.59, "density_g_per_cm3": 8.27, "volume_Å3_per_atom": 14.88, "magnetic_order": "none", "formation_energy_with_spin_orbit_eV_per_atom": -1.511, "band_gap_with_spin_orbit_eV": 0.0, "states_at_fermi_level_with_spin_orbit_per_eV_per_atom": 0.3, "dimensions_of_bonding": 3, "is_polar": false, "nearest_neighbours_Å": {"Np–O": 1.84, "Pd–O": 1.99, "Bi–O": 2.24}, "neighbours": {"Bi": "6 O at 2.24 to 2.51 Å [BiO₆ octahedron, uneven bonds, angles 72 to 109°]", "Pd": "4 O (2 at 1.99 and 2 at 2.01 Å) [PdO₄ square]", "Np": "6 O (2 at 1.84, 2 at 2.08 and 2 at 2.17 Å, the nearest two 180° apart) [NpO₆ octahedron, uneven bonds]", "O1": "1 Pd at 1.99 Å and 2 Bi at 2.27 Å", "O2": "1 Np at 2.08 Å and 2 Bi at 2.30 Å", "O3": "1 Pd at 2.01 Å, 1 Np at 2.17 Å and 1 Bi at 2.24 Å", "O4": "1 Np at 1.84 Å and 1 Bi at 2.51 Å"}, "shortest_distances_of_other_pairs_Å": {"Bi–Bi": 3.5, "Bi–Pd": 3.51, "Pd–Np": 3.53, "Bi–Np": 3.91}, "lowest_mixture_of_other_formulas": [{"formula": "Bi2NpO6", "space_group": "Pca2_1", "share_of_atoms": 0.423, "formation_energy_eV_per_atom": -2.12, "structure_is_by_analogy": true}, {"formula": "Bi3Pd3O11", "space_group": "Pn-3", "share_of_atoms": 0.4, "formation_energy_eV_per_atom": -0.884, "structure_is_by_analogy": true}, {"formula": "NpO3", "space_group": "I4/mcm", "share_of_atoms": 0.145, "formation_energy_eV_per_atom": -2.971, "structure_is_by_analogy": true}, {"formula": "BiPd6O8", "space_group": "Fm-3m", "share_of_atoms": 0.032, "formation_energy_eV_per_atom": -0.719, "structure_is_by_analogy": true}], "energy_above_that_mixture_meV_per_atom": 141}, "notes_on_the_results": {"notes": ["Through its 6 O, Bi shares edges with 2 Bi, and corners with 3 Pd and 4 Np. Through its 4 O, Pd shares corners with 6 Bi and 2 Np. Through its 6 O, Np shares corners with 8 Bi and 2 Pd.", "The formation energy is relative to rhombohedral Bi, fcc Pd (ferromagnetic in r²SCAN, unlike the real metal; the moments lower that metal by about 10 meV per Pd atom), α-Np and O₂ molecules.", "No lower state came from starting with parallel or opposed spins."]}, "run_times": {"relaxation_and_ground_state": ["The learned potential PET-OMat, first guess at the structure, which DFT may not use (12 atoms): 9 s on 4 vCPUs (AMD EPYC).", "r²SCAN single point, 6 runs (12 atoms): from 29 s (128 k-points, light settings) to 3.1 min (96 k-points, spin-polarised, light settings) on 4 vCPUs, summing to 6.9 min.", "r²SCAN single point, 11 runs: from 19 s (12 atoms, 576 k-points) to 4.0 min (24 atoms, 64 k-points, spin-polarised, light settings) on 16 vCPUs, summing to 15 min.", "r²SCAN relaxation (12 atoms, 240 k-points, 11 steps): 84 s on 16 vCPUs (Intel Xeon).", "r²SCAN single point with band energies (12 atoms, 252 k-points, bands at 356 k-points): 42 s on 16 vCPUs (Intel Xeon).", "r²SCAN single point with density of states (12 atoms, 108 k-points, 864-point k-mesh for the density of states): 14 s on 16 vCPUs (Intel Xeon).", "r²SCAN+SOC single point with density of states (12 atoms, 108 k-points, 864-point k-mesh for the density of states): 4.0 min on 16 vCPUs (Intel Xeon).", "Together these used 6.2 vCPU-hours."]}}